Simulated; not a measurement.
{"formula": "CdInPSe", "space_group": "R3m", "property": "a calculation that gave no result", "of": {"calculation": "a search for hops corrected by DFT", "settings": {"ion": "Cd", "by": "interstitial", "directions": 1}}, "method": {"name": "a search for hops corrected by DFT, for the crystal as relaxed in r²SCAN+rVV10", "program": "UPET 0.3.1, and the DFT code"}, "caution": "The crystal's structure or ground state is in some doubt; see the notes after the results.", "structure": {"cell": {"a": 4.211, "c": 20.953}, "sites": [["Cd", "3a", 0, 0, 0], ["In", "3a", 0, 0, 0.4903], ["P", "3a", 0, 0, 0.1207], ["Se", "3a", 0, 0, 0.6165]], "relaxed_in": "r²SCAN+rVV10", "starting_structure": "a calculated one, made by putting other elements into a structure from the Materials Project or the Crystallography Open Database and relaxing it with the learned potential PET-OMat"}, "ground_state": {"method": "r²SCAN+rVV10", "program": "dft", "energy_above_hull_meV_per_atom": 18, "magnetic_order": "none"}, "notes_on_the_results": {"notes": ["No barrier is given for interstitial Cd, since one candidate hop's saddle wasn't reached or wasn't sought, and the learned potential's rough energy halfway along it, 0.58 eV in this supercell, leaves open that this hop gives a lower path, once 0.05 eV is allowed for that energy's error. The search ran in the learned potential PET-MAD, in a supercell of 64 atoms that repeats every 12.0 Å, with the crystal's lattice held. The interstitial is made by adding Cd²⁺, against a uniform background charge. As the potential relaxes it in this supercell, without DFT, the interstitial can rest in several forms. Form A is at (0.33, 0.67, 0.91), with 1 P at 2.62 Å and 3 Se at 2.62 Å. Form B, which is 0.30 eV higher, is at (0.67, 0.33, 0.07), with 3 P at 2.64 Å and 1 Se at 2.64 Å. Form C, which is 0.62 eV higher, is at (0.67, 0.33, 0.21), with 3 Se at 2.82 Å, 3 In at 2.96 Å, 3 P at 3.04 Å and 1 Cd at 2.88 Å. Form D, which is 0.70 eV higher, is a pair of Cd atoms 2.85 Å apart that share one Cd site. In r²SCAN+rVV10, form A is the lowest, and form C is 0.53 eV higher. Energies are counted from the interstitial's lowest form, and the potential's values, in the same supercell, are in brackets. Those values, all of the potential's other figures below and the lengths of the hops come from structures that the potential relaxed and DFT didn't. The interstitial's hop calculated in r²SCAN+rVV10 is one from form A to form C, of 2.53 Å, with its saddle at 0.67 eV (0.69). For the lowest interstitial and the form that is 0.53 eV higher, DFT's energy is that of a structure which the potential relaxed and DFT didn't. The potential's own energies, on structures that it relaxed and DFT didn't, give 0.69 eV in this supercell. Taken as they stand, DFT's give a path in the ab plane at 0.67 eV. That figure is at best an upper limit, and doesn't count as a value. In the supercell the potential has 0.70 eV for the saddle that limits its own easiest path, and on the same structures, with no atom moved, a second potential, PET-OMat, has 0.66 eV.", "The remaining notes are on the crystal's structure and ground state.", "At its size, the gap in r²SCAN+rVV10 is typically 20 to 40% too narrow, by our tests, and can be under half the real one."]}, "run_times": {"this_calculation": ["The learned potential PET-MAD, relaxations and nudged elastic bands for an interstitial's hops, then single points of the smaller cell in PET-OMat (65 atoms, at least 10 paths, minima and saddles relaxed again with 257 atoms): 20 min on 16 vCPUs (AMD EPYC).", "The learned potential PET-MAD, finite-difference Hessian to precondition DFT's steps, 3 runs (65 atoms): 59 to 69 s each on 4 vCPUs (AMD EPYC), summing to 3.2 min.", "r²SCAN+rVV10 single point, 4 runs (65 atoms, 4 k-points, charged cell): 13 to 21 s each on 16 vCPUs (AMD EPYC), summing to 69 s.", "Together these used 5.8 vCPU-hours."]}}